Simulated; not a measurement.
{"material": "amorphous SiO₂/largely crystalline HfO₂ with an oxide layer of 75% Pr and 25% P", "family": "dipole layers between amorphous silica and largely crystalline hafnia", "design": {"dopant": "Pr", "codopant": "P", "share": 25}, "added_cations_1e14_per_cm2": {"P": 1.81, "Pr": 5.44}, "method": "Learned potentials made this structure. NEP89 quenched the two films, and PET-MAD relaxed them, and then, with every mass set to 25 u, melted the middle of the stack at 5000 K, held it at 3200 K for 4.5 ps, cooled it to 1400 K in 9 ps and then to 100 K, and relaxed it. r²SCAN in our DFT code at 500 eV (PAW, Γ point, dipole correction) then relaxed it for up to 12 steps, towards 0.12 eV/Å. Atoms tagged 0 stayed where the potentials put them, and those tagged 2 moved as one body. The undoped stacks' and crystalline oxides' values were calculated beforehand in our DFT code, with the same PAW files. A threshold shift is the vacuum step of a blank, which is the same stack with a layer of HfO₂, less this stack's. The learned potential is poor for open 4f shells, so it melted La in place of Pr, and only the DFT relaxation tells the two apart. There Pr is trivalent, with its 4f electrons held in the core, so their levels are left out of the gap. In trials with P alone, no chain of bonds joined the silica to the hafnia in 3 of 16 cells. The shift of such a cell is that of two separate faces with the oxide between them, and not of a bonded gate stack.", "check_against_measurements": "This method missed its check: for six elements, differences between mean shifts were 0.32 V off, where 0.25 was allowed and predicting no change gives 0.44. That supports a large change's direction, and not its size. The other quantities are unchecked. No measured shift was compared for P. No measured shift was compared for Pr.", "limits": "There is no silicon channel, gate metal or fixed charge, and the layer was put at the interface by hand. The potentials have no explicit long-range electrostatics. PET-MAD's energies favour large dipoles more than r²SCAN's do, so it probably exaggerates differences between layers. The slab's free faces can set its gap. The melt's height is fixed by an assumed volume for each oxide, which the added thickness mostly repeats.", "note": "This is one small glass. Its step scatters from glass to glass by 0.6 to 1.2 V, depending on the layer, so only the mean of many is a prediction. A state's shares are as our DFT code divides it among the atoms, and another division would give other shares.", "caution": "Some of these results are doubtful; see the notes after them.", "zero_of_the_shifts": "The blank only adds HfO₂ to HfO₂, which should shift nothing, yet its vacuum step lies 0.26 ± 0.05 V from that of the stack with no layer, for an unknown cause. So the zero of these shifts is unsure by about that much, and those from the blank were mostly more negative than the measured ones.", "threshold_shift_of_all_cells_V": {"mean": -0.484, "standard_error": 0.085, "cells": 127, "mean_from_the_stack_with_no_layer": -0.223}, "r2SCAN": {"vacuum_step_hafnia_less_silica_eV": -0.642, "slab_gap_eV": 4.166, "highest_filled_state_shares": {"O": 0.94, "Si": 0.0, "Hf": 0.04, "Pr": 0.02, "P": 0.0}, "lowest_empty_state_shares": {"O": 0.41, "Si": 0.0, "Hf": 0.57, "Pr": 0.01, "P": 0.0}, "threshold_shift_V": -1.18, "largest_force_left_eV_per_angstrom": 0.136, "dopants": {"P": {"effective_coordination_number": 3.96, "oxygen_bond_angstrom": 1.541, "share_of_its_oxygens_on_Si": 0.0, "share_of_its_oxygens_on_Hf": 0.75}, "Pr": {"effective_coordination_number": 5.52, "oxygen_bond_angstrom": 2.441, "share_of_its_oxygens_on_Si": 0.34, "share_of_its_oxygens_on_Hf": 0.59}}, "Si_O_Si_bridges": 44, "oxygens_on_one_Si": 8, "O_O_bonds": 0}, "structure_from_the_learned_potentials": {"cell_angstrom": [10.5, 10.5, 30.0], "elements": "O O Si O O O O O O Si Si Si Si O O Si O Si O O O Si Si O O Si O O Si O O O O Si O Si Si O O Si O O O O O O O O Si O O O Si O O O O Si Si Si Si O Si Si O O O O O Si O O Hf O O Hf O Hf Hf O O O Hf Hf O O Hf O Hf O Hf O O O Hf O Hf O O O O O Hf O O O O O O O O O O O O O O O O Hf O O Hf Hf O O O Hf O O Hf Hf O O O Hf O O Hf Hf O Hf Hf Hf O O Pr O Pr O O O Pr O Pr P O O O O O Pr P O Pr O", "tags": "1100100101001000111011101110101010011110011010010110010101100001001110102121212121212111222222121111122122221112111121111112112222112222122121221111111111111111111111", "positions_angstrom": [[2.944, 9.529, 12.211], [4.688, 8.183, 10.118], [0.344, 5.976, 6.385], [9.718, 9.804, 5.574], [3.839, 3.663, 10.671], [4.152, 6.838, 8.072], [7.251, 0.693, 5.458], [9.68, 2.774, 10.14], [0.529, 8.757, 7.693], [8.108, 9.205, 10.652], [0.458, 9.596, 9.065], [3.5, 6.407, 6.645], [6.94, 3.334, 12.195], [6.832, 5.11, 6.935], [0.654, 3.058, 8.117], [5.507, 4.121, 6.804], [7.091, 10.262, 9.928], [0.886, 5.585, 12.215], [8.26, 5.17, 9.466], [6.113, 8.684, 8.078], [1.69, 2.21, 10.475], [5.237, 4.052, 9.903], [9.183, 4.308, 10.535], [4.323, 5.068, 6.188], [4.41, 5.577, 14.47], [5.697, 5.959, 13.589], [6.853, 2.109, 13.205], [5.189, 3.599, 8.312], [0.495, 2.135, 9.406], [5.562, 2.706, 5.932], [8.407, 4.019, 11.949], [8.28, 10.356, 7.661], [9.527, 9.206, 9.846], [6.818, 10.139, 8.345], [4.544, 0.043, 5.542], [1.674, 8.642, 11.683], [2.637, 2.996, 11.516], [7.283, 7.77, 10.672], [1.574, 9.018, 10.095], [5.759, 1.071, 6.095], [3.595, 9.379, 7.692], [5.39, 6.992, 12.361], [6.341, 3.142, 10.681], [9.48, 6.137, 7.315], [1.858, 4.193, 12.339], [8.721, 3.647, 7.666], [3.735, 7.748, 5.683], [1.689, 7.004, 11.921], [0.486, 8.895, 6.058], [8.341, 9.749, 12.16], [0.028, 5.528, 13.567], [1.92, 6.02, 6.863], [4.563, 8.34, 8.496], [9.633, 0.83, 13.797], [1.916, 9.595, 5.614], [5.586, 5.641, 10.126], [0.292, 7.362, 5.489], [5.76, 7.134, 10.801], [3.19, 0.246, 13.281], [8.717, 0.44, 6.19], [3.476, 9.358, 6.064], [0.119, 4.393, 5.907], [10.071, 3.192, 6.901], [9.621, 9.802, 13.26], [9.642, 1.796, 6.188], [0.574, 0.648, 8.689], [4.686, 0.299, 13.867], [3.006, 1.863, 12.674], [2.095, 0.012, 14.46], [8.234, 5.179, 7.802], [10.468, 5.244, 10.892], [5.866, 0.78, 7.691], [6.648, 5.924, 23.015], [1.841, 9.793, 18.001], [4.9, 7.038, 22.724], [2.702, 2.431, 17.591], [6.647, 4.551, 24.487], [4.872, 3.789, 20.321], [1.401, 3.261, 24.115], [8.62, 10.166, 19.19], [3.15, 4.552, 24.486], [4.678, 2.545, 18.656], [8.4, 8.511, 24.111], [1.636, 10.005, 19.961], [1.402, 9.766, 22.528], [1.591, 1.593, 19.152], [8.315, 4.683, 20.343], [3.452, 1.068, 16.489], [3.148, 5.924, 23.013], [3.149, 9.801, 24.487], [10.149, 0.678, 23.011], [10.149, 4.554, 24.488], [3.15, 2.111, 24.542], [6.65, 7.361, 24.54], [4.919, 7.049, 20.158], [1.401, 4.515, 22.531], [2.661, 9.727, 16.255], [9.15, 3.979, 15.759], [10.404, 0.725, 20.877], [9.61, 3.128, 20.524], [4.68, 5.293, 19.08], [8.398, 4.516, 22.532], [8.4, 3.26, 24.115], [1.066, 4.354, 19.221], [10.15, 2.112, 24.539], [3.148, 7.36, 24.538], [4.9, 1.789, 22.725], [10.15, 7.364, 24.539], [8.755, 5.212, 18.517], [4.439, 8.763, 16.463], [3.32, 3.863, 16.383], [8.398, 9.765, 22.527], [5.688, 7.549, 18.169], [0.646, 8.241, 20.166], [6.678, 0.75, 20.893], [3.101, 3.23, 20.846], [8.399, 7.04, 22.724], [3.141, 6.128, 20.943], [6.896, 3.211, 19.93], [6.518, 2.718, 17.659], [6.262, 8.486, 20.611], [6.617, 5.804, 20.884], [8.491, 1.394, 20.036], [6.649, 0.675, 23.015], [0.618, 5.539, 16.523], [3.218, 0.449, 20.903], [10.149, 9.804, 24.481], [1.4, 8.511, 24.111], [4.899, 9.762, 22.53], [1.401, 1.792, 22.724], [1.335, 6.312, 20.101], [1.181, 2.805, 20.626], [4.9, 4.513, 22.529], [6.65, 2.111, 24.541], [6.65, 9.802, 24.486], [4.9, 8.508, 24.113], [9.968, 5.962, 20.908], [8.399, 1.792, 22.723], [3.149, 0.675, 23.015], [9.969, 3.86, 17.57], [1.399, 7.041, 22.723], [5.038, 10.097, 20.378], [10.148, 5.926, 23.015], [4.9, 3.26, 24.113], [6.917, 9.041, 16.506], [6.321, 1.566, 16.077], [0.048, 2.923, 14.43], [9.067, 8.836, 14.422], [8.653, 8.325, 20.244], [6.006, 4.459, 12.944], [6.036, 4.213, 16.579], [6.907, 6.511, 14.468], [6.95, 0.008, 14.497], [0.388, 9.22, 12.462], [4.852, 2.937, 14.78], [1.011, 6.958, 17.008], [5.505, 10.087, 18.356], [0.849, 2.636, 16.639], [8.548, 2.358, 18.138], [3.641, 8.604, 19.973], [1.982, 6.746, 18.22], [4.27, 5.914, 16.74], [5.706, 8.908, 17.389], [1.906, 7.683, 15.966], [9.017, 6.605, 15.221], [10.212, 7.686, 17.279]]}, "structure_after_r2SCAN": {"cell_angstrom": [10.5, 10.5, 30.0], "elements": "O O Si O O O O O O Si Si Si Si O O Si O Si O O O Si Si O O Si O O Si O O O O Si O Si Si O O Si O O O O O O O O Si O O O Si O O O O Si Si Si Si O Si Si O O O O O Si O O Hf O O Hf O Hf Hf O O O Hf Hf O O Hf O Hf O Hf O O O Hf O Hf O O O O O Hf O O O O O O O O O O O O O O O O Hf O O Hf Hf O O O Hf O O Hf Hf O O O Hf O O Hf Hf O Hf Hf Hf O O Pr O Pr O O O Pr O Pr P O O O O O Pr P O Pr O", "tags": "1100100101001000111011101110101010011110011010010110010101100001001110102121212121212111222222121111122122221112111121111112112222112222122121221111111111111111111111", "positions_angstrom": [[3.027, 9.622, 12.075], [4.686, 8.226, 10.108], [0.344, 5.976, 6.385], [9.718, 9.804, 5.574], [3.827, 3.828, 10.594], [4.152, 6.838, 8.072], [7.251, 0.693, 5.458], [9.715, 2.794, 10.142], [0.529, 8.757, 7.693], [8.128, 9.239, 10.636], [0.458, 9.596, 9.065], [3.5, 6.407, 6.645], [6.98, 3.466, 12.141], [6.832, 5.11, 6.935], [0.654, 3.058, 8.117], [5.507, 4.121, 6.804], [7.097, 10.289, 9.919], [0.912, 5.674, 12.14], [8.281, 5.189, 9.454], [6.113, 8.684, 8.078], [1.738, 2.246, 10.444], [5.255, 4.14, 9.873], [9.246, 4.35, 10.499], [4.323, 5.068, 6.188], [4.368, 5.597, 14.352], [5.686, 6.066, 13.563], [6.871, 2.249, 13.138], [5.189, 3.599, 8.312], [0.519, 2.135, 9.406], [5.562, 2.706, 5.932], [8.484, 4.078, 11.92], [8.28, 10.356, 7.661], [9.536, 9.203, 9.824], [6.818, 10.139, 8.345], [4.544, 0.043, 5.542], [1.747, 8.717, 11.629], [2.685, 3.091, 11.446], [7.305, 7.813, 10.666], [1.616, 9.025, 10.033], [5.759, 1.071, 6.095], [3.595, 9.379, 7.692], [5.388, 7.097, 12.337], [6.36, 3.238, 10.646], [9.48, 6.137, 7.315], [1.85, 4.24, 12.292], [8.721, 3.647, 7.666], [3.735, 7.748, 5.683], [1.74, 7.078, 11.873], [0.486, 8.895, 6.058], [8.396, 9.83, 12.113], [0.006, 5.625, 13.45], [1.92, 6.02, 6.863], [4.563, 8.34, 8.496], [9.668, 0.948, 13.685], [1.916, 9.595, 5.614], [5.631, 5.721, 10.073], [0.292, 7.362, 5.489], [5.778, 7.196, 10.786], [3.334, 0.361, 13.107], [8.717, 0.44, 6.19], [3.476, 9.358, 6.064], [0.119, 4.393, 5.907], [10.071, 3.192, 6.901], [9.706, 9.905, 13.193], [9.642, 1.796, 6.188], [0.574, 0.648, 8.689], [4.815, 0.3, 13.7], [3.213, 1.983, 12.534], [2.178, 0.236, 14.24], [8.234, 5.179, 7.802], [10.537, 5.298, 10.788], [5.866, 0.78, 7.691], [6.76, 6.456, 22.706], [2.093, 10.652, 17.751], [5.011, 7.57, 22.415], [2.756, 2.52, 17.342], [6.759, 5.083, 24.178], [5.033, 3.998, 20.08], [1.513, 3.793, 23.806], [8.568, 10.7, 18.885], [3.262, 5.084, 24.177], [4.861, 2.657, 18.532], [8.511, 9.043, 23.802], [1.599, 10.733, 19.764], [1.514, 10.298, 22.219], [1.538, 2.282, 19.024], [8.471, 5.207, 20.014], [3.677, 1.413, 16.024], [3.26, 6.456, 22.703], [3.26, 10.333, 24.178], [10.261, 1.21, 22.702], [10.261, 5.086, 24.179], [3.261, 2.643, 24.232], [6.761, 7.893, 24.231], [5.073, 7.445, 19.939], [1.512, 5.047, 22.222], [2.81, 10.066, 16.027], [9.232, 4.313, 15.611], [10.378, 1.078, 20.62], [9.762, 3.643, 20.283], [4.842, 5.578, 18.973], [8.509, 5.048, 22.223], [8.511, 3.792, 23.805], [1.183, 5.067, 18.986], [10.261, 2.644, 24.23], [3.26, 7.892, 24.228], [5.011, 2.321, 22.415], [10.261, 7.896, 24.23], [8.88, 5.611, 18.144], [4.477, 8.914, 16.262], [3.439, 4.081, 16.457], [8.509, 10.297, 22.218], [5.836, 7.808, 17.952], [0.747, 8.908, 19.81], [6.727, 1.266, 20.61], [3.264, 3.642, 20.719], [8.51, 7.572, 22.414], [3.202, 6.653, 20.652], [7.104, 3.67, 19.68], [6.7, 2.937, 17.466], [6.377, 8.971, 20.352], [6.893, 6.402, 20.587], [8.591, 1.876, 19.826], [6.761, 1.207, 22.705], [0.751, 5.955, 16.268], [3.314, 0.9, 20.588], [10.26, 10.336, 24.171], [1.512, 9.043, 23.802], [5.011, 10.294, 22.221], [1.512, 2.324, 22.415], [1.466, 7.044, 19.773], [1.337, 3.688, 20.396], [5.012, 5.045, 22.22], [6.762, 2.643, 24.231], [6.762, 10.334, 24.177], [5.012, 9.04, 23.804], [10.089, 6.566, 20.581], [8.511, 2.324, 22.414], [3.261, 1.207, 22.706], [10.152, 4.216, 17.351], [1.511, 7.573, 22.413], [5.129, 10.533, 20.017], [10.26, 6.458, 22.706], [5.012, 3.792, 23.804], [6.972, 9.211, 16.218], [6.521, 1.784, 15.915], [0.012, 3.146, 14.211], [9.15, 8.941, 14.341], [8.728, 8.858, 20.05], [6.099, 4.621, 12.87], [6.126, 4.412, 16.428], [6.806, 6.649, 14.536], [7.088, 0.183, 14.328], [0.465, 9.349, 12.369], [4.924, 3.079, 14.711], [1.08, 7.386, 16.75], [5.595, 10.367, 18.0], [0.969, 2.93, 16.349], [8.746, 2.77, 17.914], [3.853, 8.986, 19.652], [2.186, 7.277, 17.864], [4.436, 6.113, 16.618], [5.779, 9.129, 17.123], [1.767, 8.238, 15.661], [8.98, 6.789, 15.248], [10.268, 7.988, 17.213]]}, "notes_on_the_results": {"known_limit": "Where our DFT code holds a lanthanide's 4f shell in the core, it uses pslibrary's PAW files with an added f projector. That projector was set by agreement with VASP, so a repeat in VASP isn't wholly independent. "}, "run_times": ["melt and quench of 2 cells with the learned potential PET-MAD, 64 runs (166 atoms): 2,110 to 5,185 s each on 4 vCPUs (AMD EPYC, Intel Xeon).", "r²SCAN relaxation in our DFT code, 127 runs (166 atoms): 153 to 1,042 s each on 16 vCPUs (AMD EPYC, Intel Xeon).", "HSE06 single point in our DFT code, 4 runs (166 atoms): 473 to 722 s each on 16 vCPUs (AMD EPYC)."]}